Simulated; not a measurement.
{"formula": "Cu4ZnSn", "space_group": "F-43m", "property": "electric field gradients and quadrupole couplings", "method": {"name": "r²SCAN", "program": "dft", "known_error": "In our tests on 74 crystals, 83 quadrupole couplings of various elements lay typically 10% from the measured ones, and within 25% four times in five, though small ones can be far off."}, "notes": ["The gradients are for atoms at rest. Vzz is the tensor's principal value of largest size. A coupling is the size of eQVzz/h, for the isotope's tabulated quadrupole moment Q (Stone, IAEA, INDC(NDS)-0833, 2021).", "Spin–orbit coupling is left out, which can move the gradients at and beside Sn. In our tests it moved some heavy elements' by next to nothing, and Bi's in Bi₂Se₃ by over half.", "The remaining notes are on the crystal's structure and ground state.", "r²SCAN puts grey tin, the reference for Sn, about 0.1 eV per atom too far below white tin, the metal (against the real difference in Mehl et al., arXiv:2010.07168). So a metal's formation energy can be about 0.1 eV too high for each Sn atom, as our fit to measured intermetallics also finds, with a wide scatter. That changes its energy above the hull only where elemental Sn is a competing phase."], "structure": {"cell": {"a": 6.911}, "sites": [["Cu", "16e", 0.6255, 0.6255, 0.6255], ["Zn", "4a", 0, 0, 0], ["Sn", "4c", 0.25, 0.25, 0.25]], "relaxed_in": "r²SCAN", "starting_structure": "a calculated one from the Alexandria database"}, "values": {"sites": {"Cu": {"Vzz_1e21_V_per_m2": -7.02, "asymmetry": 0.0, "Vzz_axis": "along ⟨111⟩", "isotope": "63Cu", "quadrupole_coupling_size_MHz": 37.4, "highest_NQR_line_MHz": 18.7}, "Zn": {"Vzz_1e21_V_per_m2": 0.0}, "Sn": {"Vzz_1e21_V_per_m2": 0.0}}}, "ground_state": {"method": "r²SCAN", "program": "dft", "energy_above_hull_meV_per_atom": 77, "magnetic_order": "none"}, "notes_on_the_results": {"notes": ["Among the atoms of Cu, Vzz lies along 4 different directions.", "By Löwdin's projections, Cu's d orbitals hold 9.79 electrons, and dxy + dx²−y² − (dxz + dyz)/2 − dz² is +0.01, with z along the axis of Vzz. These counts move charge from anions to cations, so they compare only between sites with like neighbours, and to about 0.03 electron. A positive imbalance makes Vzz more positive, but uneven p orbitals, which aren't counted, often outweigh it.", "The remaining notes are on the crystal's structure and ground state.", "The crystal's relaxation began in space group R3m with 6 atoms in the primitive cell, and ended within 0.03 Å of the higher symmetry of space group F-43m."]}, "run_times": {"this_property": ["r²SCAN single point with electric field gradients (6 atoms, 17×17×17 k-mesh): 27 s on 16 vCPUs (AMD EPYC).", "r²SCAN single point with electric field gradients (6 atoms, 13×13×13 k-mesh): 43 s on 4 vCPUs (AMD EPYC).", "r²SCAN single point (6 atoms, 10×10×10 k-mesh): 34 s on 4 vCPUs (AMD EPYC).", "Together these used 12 vCPU-minutes."]}}